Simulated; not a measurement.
{"formula": "HfPdPtAu", "space_group": "I-4m2", "property": "Mössbauer parameters", "of": {"nucleus": "197Au"}, "method": {"name": "r²SCAN", "program": "dft", "known_error": "Those of linear gold(I) were 11 to 38% too small, and those of square-planar gold(III) up to 1.9 mm/s off, most of all where the measured one is near zero."}, "notes": ["Spin–orbit coupling is left out, which can move the gradients at and beside Hf, Pt and Au. In our tests it moved some heavy elements' by next to nothing, and Bi's in Bi₂Se₃ by over half.", "The line was fitted to shifts from −1.47 to +2.45 mm/s, so one outside that range may be further off."], "structure": {"cell": {"a": 4.06, "c": 8.043}, "sites": [["Hf", "2a", 0, 0, 0], ["Pd", "2c", 0, 0.5, 0.25], ["Pt", "2d", 0, 0.5, 0.75], ["Au", "2b", 0, 0, 0.5]], "relaxed_in": "r²SCAN", "starting_structure": "a calculated one from the Alexandria database"}, "values": {"sites": {"Au": {"isomer_shift_mm_per_s": null, "quadrupole_splitting_mm_per_s": -2.06, "Vzz_1e21_V_per_m2": -19.4, "asymmetry": 0, "Vzz_axis": "along c"}}}, "ground_state": {"method": "r²SCAN", "program": "dft", "energy_above_hull_meV_per_atom": 10, "magnetic_order": "none"}, "notes_on_the_results": {"notes": ["The parameters are for atoms at rest. Velocities are for the γ ray of 77.3 keV. The splitting has the sign of eQVzz, for the ground level's tabulated quadrupole moment Q of +547 mb (Stone, IAEA, INDC(NDS)-0833, 2021).", "At Au the isomer shift comes out as +3.22 mm/s.", "By Löwdin's projections in the DFT code, Au's d orbitals hold 9.58 electrons, and dxy + dx²−y² − (dxz + dyz)/2 − dz² is −0.06, with z along the axis of Vzz. These counts move charge from anions to cations, so they compare only between sites with like neighbours, and to about 0.03 electron. A positive imbalance makes Vzz more positive, but uneven p orbitals, which aren't counted, often outweigh it.", "The isomer shift is against a source in Pt, from the density at the nucleus by a straight line that is fitted to the measured shifts of 12 sites. It misses those by nearly a fifth of their range, so the shift isn't given as a value."]}, "run_times": {"this_property": ["r²SCAN single point with electric field gradients (4 atoms, 16,000 k-points): 2.6 min on 4 vCPUs (Intel Xeon).", "r²SCAN single point with electric field gradients on a coarser k-mesh as a check (4 atoms, 6,400 k-points): 56 s on 4 vCPUs (Intel Xeon).", "r²SCAN single point (4 atoms, 3,456 k-points): 43 s on 4 vCPUs (AMD EPYC).", "Together these used 17 vCPU-minutes."]}}